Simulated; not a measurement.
{"formula": "Nb3V2W2", "space_group": "C2/m", "property": "plasma frequency and Fermi velocity", "method": {"name": "r²SCAN", "program": "The DFT code and BoltzTraP2 26.3.1", "known_error": "In our tests on 28 metals, its plasma frequencies missed the measured ones by 13% in the median and were mostly too high, most of all in the magnets Fe and FeSn, at 1.7 and 2.6 times the measured."}, "notes": ["BoltzTraP2 interpolated the bands from 4237 irreducible k-points. The sums over the Fermi surface are at 300 K, without spin–orbit coupling. The plasma frequency is Drude's, unscreened. All electrons are taken to have one mean free path λ, which isn't calculated. Correlations that make electrons heavier are left out."], "structure": {"cell": {"a": 10.052, "b": 3.163, "c": 7.151, "beta": 98.74}, "sites": [["Nb", "2a", 0, 0, 0], ["Nb", "4i", 0.1377, 0, 0.4273], ["V", "4i", 0.4216, 0, 0.2837], ["W", "4i", 0.2815, 0, 0.8583]], "relaxed_in": "r²SCAN", "starting_structure": "a calculated one from the Alexandria database"}, "values": {"plasma_frequency_eV": 6.12, "rms_fermi_velocity_1e5_m_per_s": 4.62, "resistivity_times_mean_free_path_1e-16_ohm_m2": 6.54, "lowest_plasma_frequency_eV": 4.88, "highest_plasma_frequency_eV": 7.22, "resistivity_times_mean_free_path_along_best_axis_1e-16_ohm_m2": 4.65, "resistivity_times_mean_free_path_along_worst_axis_1e-16_ohm_m2": 10.0}, "ground_state": {"method": "r²SCAN", "program": "dft", "energy_above_hull_meV_per_atom": 79, "magnetic_order": "none"}, "notes_on_the_results": {"notes": ["The plasma frequency is 7.22 eV along b, 6.05 at 19° from c and 4.88 at 19° from the normal to the bc plane, with a root mean square of 6.12. On their own k-mesh, these sums have 1.08 states per eV and atom at the Fermi level.", "The resistivity times λ is 4.65 × 10⁻¹⁶ Ω m² along b, 6.93 at 22° from c and 10.0 at 8° from [101], with a harmonic mean of 6.54."]}, "run_times": {"this_property": ["r²SCAN single point with band energies, 9 runs (7 atoms, 432 k-points): from 8 s (bands at 208 k-points) to 18 s (bands at 1,412 k-points) on 16 vCPUs (AMD EPYC), summing to 1.9 min.", "BoltzTraP2, band interpolation and Boltzmann transport, 3 runs (7 atoms, 10 bands): from 8 s (208 irreducible k-points) to 17 s (1,403 irreducible k-points) on 4 vCPUs (AMD EPYC), summing to 36 s.", "BoltzTraP2, band interpolation and Boltzmann transport (7 atoms, 10 bands, 4,237 irreducible k-points): 50 s on 32 vCPUs (AMD EPYC).", "Together these used 59 vCPU-minutes."]}}